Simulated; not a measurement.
{"formula": "Pd5SiBi", "space_group": "P4/mmm", "property": "Bader charges", "method": {"name": "r²SCAN, with Bader's analysis of the density", "program": "our DFT code", "known_error": "In our tests on over 100 crystals, our DFT code's and VASP's mean charges of an element differed by 0.01 e in the median, and by about 0.3 e at most, in perchlorates, where our DFT code's match a calculation with all the electrons."}, "notes": ["A Bader charge is not an oxidation state: in a salt it's usually smaller, and in an alloy it also counts how the atoms share the space.", "Our own script averages the atoms' charges, and gives any maximum of the density on a bond between two like atoms of a non-metal or metalloid to those atoms.", "Electrons between the atoms, as in an electride, count as an atom's unless the density has a maximum there.", "The values leave out spin–orbit coupling."], "structure": {"cell": {"a": 4.004, "c": 7.156}, "sites": [["Pd", "1a", 0, 0, 0], ["Pd", "4i", 0, 0.5, 0.3041], ["Si", "1b", 0, 0, 0.5], ["Bi", "1c", 0.5, 0.5, 0]], "relaxed_in": "r²SCAN", "starting_structure": "a calculated one, made by putting other elements into a structure from the Materials Project or the Crystallography Open Database and relaxing it with the learned potential PET-OMat"}, "values": {"mean_charges_e": {"Pd": -0.31, "Si": 0.97, "Bi": 0.59}, "mean_basin_volumes_Å3": {"Pd": 17.1, "Si": 10.1, "Bi": 19.2}}, "ground_state": {"method": "r²SCAN", "program": "our DFT code", "energy_above_hull_meV_per_atom": 3, "magnetic_order": "none"}, "run_times": {"this_property": ["Our DFT code, r²SCAN single point with Bader charges (7 atoms, 720 k-points): 21 s on 4 vCPUs (AMD EPYC)."]}}